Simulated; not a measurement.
{"formula": "C10H12CuN4O6S2", "space_group": "P-1", "property": "Bader charges", "method": {"name": "r²SCAN+rVV10, with Bader's analysis of the density", "program": "our DFT code", "known_error": "In our tests on over 100 crystals, our DFT code's and VASP's mean charges of an element differed by 0.01 e in the median, and by about 0.3 e at most, in perchlorates, where our DFT code's match a calculation with all the electrons."}, "notes": ["Sites are numbered by element in the order of the structure's list, and are given only where an element's atoms differ by 0.05 e or more.", "A Bader charge is not an oxidation state: in a salt it's usually smaller, and in an alloy it also counts how the atoms share the space.", "Our own script averages the atoms' charges, and gives any maximum of the density on a bond between two like atoms of a non-metal or metalloid to those atoms.", "The remaining notes are on the crystal's structure and ground state.", "r²SCAN binds monovalent Cu in oxides too weakly against divalent Cu and the metal, by about 0.1 eV for each Cu atom in our test against measurement. So it makes Cu₂O unstable against CuO and Cu, though the real one is stable.", "Without a U, the gap in r²SCAN+rVV10 of a compound with moments on an open d shell can be several times too narrow.", "r²SCAN+rVV10 can choose the wrong magnetic order, or give one to a crystal that really has none."], "caution": "The crystal's structure or ground state is in some doubt; see the notes after the results.", "values": {"mean_charges_e": {"Cu": 1.18, "C": 0.7, "O": -1.23, "N": -1.31, "H": 0.32, "S": 0.29}, "charges_of_unlike_sites_e": {"C1": 1.09, "C2": -0.22, "C3": 0.44, "C4": 0.44, "C5": 1.72, "C6": 1.08, "C7": -0.24, "C8": 1.72, "C9": 0.46, "C10": 0.47, "O1": -1.27, "O2": -1.23, "O3": -1.22, "O4": -1.27, "O5": -1.26, "O6": -1.13, "N1": -1.34, "N2": -1.3, "N3": -1.3, "N4": -1.28, "H1": 0.63, "H2": 0.53, "H3": 0.49, "H4": 0.62, "H5": 0.14, "H6": 0.49, "H7": 0.49, "H8": 0.2, "H9": 0.07, "H10": 0.07, "H11": 0.09, "H12": 0.06}, "mean_basin_volumes_Å3": {"Cu": 10.7, "C": 7.9, "O": 16.2, "N": 14.3, "H": 4.2, "S": 23.7}}, "structure": {"cell": {"a": 9.374, "b": 9.613, "c": 9.717, "alpha": 68.07, "beta": 62.1, "gamma": 70.38}, "sites": [["Cu", "2i", 0.1916, 0.1588, 0.419], ["C", "2i", 0.1483, 0.8573, 0.679], ["C", "2i", 0.193, 0.7081, 0.4997], ["C", "2i", 0.2032, 0.8577, 0.4275], ["C", "2i", 0.2392, 0.9421, 0.2609], ["C", "2i", 0.2544, 0.2616, 0.6176], ["C", "2i", 0.2582, 0.1676, 0.0737], ["C", "2i", 0.284, 0.89, 0.1319], ["C", "2i", 0.3351, 0.4177, 0.2287], ["C", "2i", 0.4348, 0.2185, 0.5107], ["C", "2i", 0.4912, 0.301, 0.2315], ["O", "2i", 0.091, 0.6523, 0.055], ["O", "2i", 0.1462, 0.2138, 0.6125], ["O", "2i", 0.1987, 0.371, 0.3037], ["O", "2i", 0.2238, 0.3331, 0.715], ["O", "2i", 0.3471, 0.5512, 0.1486], ["O", "2i", 0.4641, 0.1764, 0.3726], ["N", "2i", 0.1178, 0.9068, 0.8023], ["N", "2i", 0.1767, 0.9425, 0.5286], ["N", "2i", 0.2275, 0.0983, 0.2283], ["N", "2i", 0.2544, 0.3169, 0.0038], ["H", "2i", 0.0163, 0.3477, 0.8537], ["H", "2i", 0.0985, 0.829, 0.9133], ["H", "2i", 0.1066, 0.0203, 0.7828], ["H", "2i", 0.1731, 0.6237, 0.1018], ["H", "2i", 0.2055, 0.6219, 0.4466], ["H", "2i", 0.1912, 0.3919, 0.0732], ["H", "2i", 0.2612, 0.3542, 0.889], ["H", "2i", 0.3047, 0.7733, 0.1297], ["H", "2i", 0.4167, 0.6419, 0.7851], ["H", "2i", 0.4618, 0.7466, 0.8712], ["H", "2i", 0.4863, 0.1176, 0.5864], ["H", "2i", 0.4978, 0.3108, 0.4769], ["S", "2i", 0.1532, 0.6667, 0.7019], ["S", "2i", 0.3092, 0.0396, 0.9612]], "relaxed_in": "r²SCAN+rVV10", "starting_structure": "a measured one from the Crystallography Open Database"}, "ground_state": {"method": "r²SCAN+rVV10", "program": "our DFT code", "energy_above_hull_meV_per_atom": 211, "magnetic_order": "ferromagnetic", "kind_of_order_is_decided_in_this_method": false}, "notes_on_the_results": {"notes": ["The basins leave out 3% of the cell, where the density is under 0.001 electrons per bohr³.", "The remaining notes are on the crystal's structure and ground state.", "Its volume ends 6% smaller than in the measured structure from which it began. The calculation leaves out thermal and zero-point expansion.", "The magnetic order is undecided, since the lowest states are too close to rank with confidence."]}, "run_times": {"this_property": ["Our DFT code, r²SCAN+rVV10 single point with Bader charges (70 atoms, 4×4×4 k-mesh, spin-polarised): 1.7 min on 16 vCPUs (AMD EPYC)."]}}